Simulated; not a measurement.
{"material": "amorphous Zr₀.₇Y₀.₃O₁.₈₅ on 4H-SiC", "family": "amorphous insulators on GaN and silicon carbide", "design": {"channel": "4H-SiC", "host": "Zr", "guest": "Y", "share": 0.3, "nitrogen": 0}, "what": "band alignment of amorphous Zr₀.₇Y₀.₃O₁.₈₅ on 4H-SiC(0001)", "method": "The line-up is the mean of 10 stacks in r²SCAN, and the insulator's edges are the median of 6 vibrating cells in dielectric-dependent PBE0. All were quenched with the learned potential PET-MAD. The channel's edges are HSE06's, with spin–orbit coupling. The code is our DFT code, but for the channel's lattice and spin–orbit shift and the permittivity, which are VASP's. The interfaces are abrupt, with no interlayer. A stack has a gap if r²SCAN gives it over 0.3 eV at its one k-point. The others are averaged in, and the barriers are unsound if they are the majority. The optical permittivity is from r²SCAN in VASP.", "check_against_measurements": {"summary": "Barriers for holes were compared with 18 photoemission values from three groups, mostly of simple oxides on GaN. A change of insulator within one group's values was 0.63 eV off, against 1.03 eV for predicting no change, but among the metal oxides alone it was hardly better than predicting no change. Barriers for electrons failed the same check (1.6 eV off, no better than no change), and oxynitrides, the interface's own dipole and the other properties are unchecked.", "properties": {"barrier for holes": {"bar": "missed, with an error in a change of 0.63 eV, where 0.5 was allowed and predicting no change gives 1.03", "least_change_taken_as_resolved": "0.65 eV"}}, "failed": {"barrier for electrons": "an error in a change of 1.63 eV, against a bar of 0.50 and 1.60 for predicting no change"}}, "caveats": ["The hybrid's gaps of these glasses can miss those of real films by about 2 eV either way. Silica's is 9.9 eV against a measured 8.9 (Afanas'ev and Stesmans, 2000), and MgO's barriers on GaN are 2.3 eV for holes and 0.1 for electrons, against a measured 1.2 and 2.8 (Supardan and colleagues, 2019)."], "caution": "Some of these results are doubtful; see the notes after them.", "percent_of_stacks_with_a_gap": 100.0, "channel_gap_ev": 3.137, "values": {"electron_barrier_ev": 0.387, "hole_barrier_ev": 2.253, "insulator_gap_ev": 5.777, "density_g_cm3": 5.162, "optical_permittivity": 4.233}, "standard_errors_of_sampling": {"electron_barrier_ev": 0.108, "hole_barrier_ev": 0.096, "insulator_gap_ev": 0.125, "density_g_cm3": 0.039, "optical_permittivity": 0.047}, "definitions": "The barrier for holes is the channel's valence edge less the insulator's, and that for electrons is the insulator's conduction edge less the channel's. By our own rule, the glass's valence edge passes over one filled level for every 20 anions, which in oxides usually puts it 0.2 to 0.7 eV under the highest, and with nitrogen can put it further. Its conduction edge passes over up to as many empty levels that are spread over fewer than ten atoms.", "notes_on_the_results": {"known_limit": "Against 12 measured cases on GaN and SiC, ten of this method's conduction edges were within about 0.8 eV, as often high as low. MgO's was about 3 eV too low, and that of an oxide of Al and Ti 1.5 eV too high. So a change in the barrier for electrons between insulators was no better than predicting none. "}, "run_times": ["r²SCAN and HSE06 on the channel's crystal in our DFT code (8 atoms): 8 s on 16 vCPUs (Intel Xeon).", "melt, quench and vibrations of the glass with PET-MAD, 6 runs (97 atoms): 1,928 to 1,986 s each on 4 vCPUs (AMD EPYC).", "r²SCAN relaxation of the glass in our DFT code, 6 runs (97 atoms): 87 to 364 s each on 16 vCPUs (AMD EPYC, Intel Xeon).", "levels of the glass in our DFT code, once with HSE06 and twice with dielectric-dependent PBE0, 6 runs (97 atoms): 186 to 723 s each on 16 vCPUs (AMD EPYC, Intel Xeon).", "melt and quench of the insulator on the channel with PET-MAD, 10 runs (274 atoms): 1,029 to 2,319 s each on 16 vCPUs (AMD EPYC, Intel Xeon).", "r²SCAN relaxation of the stack in our DFT code, 10 runs (370 atoms): 165 to 379 s each on 16 vCPUs (AMD EPYC, Intel Xeon)."]}